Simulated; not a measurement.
{"property": "formation energy and charge levels of a defect in a 2D semiconductor or insulator", "host": "monolayer WS₂ (2H)", "formula": "WS2", "defect": "an adatom of Rh", "symbol": "Rh_ad", "series": ["Adatoms on monolayer WS₂, with what is put in changing", "Monolayers with Rh as an adatom, with the host changing"], "method": "Plane-wave PAW DFT in our DFT code, on a free-standing monolayer that repeats only in its plane, with no symmetry and no vibrations. r²SCAN+rVV10 made 87 rough relaxations in a cell of 48 sites at one k-point, from different sites, remade bonds, random moves and net spins, and from the lowest neutral shapes among 120 relaxations in a learned potential. The search had no starts from the learned potential PET-MAD. In 3,051 other cases its starts gave a neutral form over 0.1 eV (4% of a typical gap) below the other first starts' in 1.0%, and such a form of another defect in 2.4%. That test covered only neutral states. r²SCAN+rVV10 relaxed the lowest few at each charge in the main cell of 108 sites at Γ, and HSE06, which has no dispersion here, relaxed the lowest few of those, and each charge's shape at the next. r²SCAN+rVV10 also tried HSE06's lowest. rev-vdW-DF2 relaxed only r²SCAN+rVV10's lowest, or failing that HSE06's. Each of these three functionals has its own lattice, which is held. Forces were brought under 0.025 eV/Å. The charges from −2 to +2 were tried. The screened hybrid is a single point on HSE06's structure. It is r²SCAN with a share of exact exchange that follows the sheet's calculated screening, from 7% at short range to 100% at long range. Spin–orbit coupling is only in the values that name it, which are single points with any moment along the normal. Each listed charge's lowest state in the main cell was tested by our DFT code's search for lower electronic states. A charged cell is corrected to a lone defect by our own form of the dielectric-slab correction (after Komsa and others, Phys. Rev. X 4, 031044), with r²SCAN+rVV10's static polarisabilities and the far atoms' potentials.", "lab_check_and_known_error": "This kind missed its lab check for levels, sites and ionisation energies, and passed it for the type of doping. The levels were measured by tunnelling in Mo and W dichalcogenides on substrates, while these sheets are free, and are themselves uncertain by 0.1 to 0.35 eV. With spin–orbit shifts added, HSE06's one-electron levels missed 21 measured depths by 0.30 eV on average (14% of the gap, against a mark of 10%), mostly by being shallower, and ordered 87% of clearly different pairs rightly. Its charge transition levels missed 12 by 0.29 eV (15%), the screened hybrid's by 0.27 (14%), and both ordered only 55% rightly. HSE06 had the measured type of doping in 24 of 26 cases, and the site, shape or spin in 10 of 14, some of them measured on thicker crystals, and two hosts' ionisation energies missed by 3% on average. Before doubtful measurements were set aside those were 25 of 29, 10 of 15 and, for three hosts, 6%. No formation energy was checked against a measurement. In r²SCAN+rVV10, and mostly in Mo and W dichalcogenides, a cell about twice as large moved formation energies and levels by 0.02 eV on average (under 1% of the mean energy or gap), though a shallow carrier's can move by 0.2. In that functional VASP repeated 49 formation energies to 0.02 eV on average (0.7% of their mean size), and 99 levels to under 0.01 eV (0.3% of the gap). In 59 cases from across this kind, a search with three times the starts found an HSE06 state that was over 0.1 eV lower (4% of a typical gap) at 10 of 195 charges, by up to 0.85 eV, though at none in a Mo or W dichalcogenide.", "definitions": "A defect counts as named while its guests stay near their sites and no other atom leaves its own by most of a bond. Other defects of the same atoms, such as swaps, weren't searched in full. Charge transition levels are thermodynamic, between the lowest shapes and spins found at each charge, and include the weakly screened energy of charging a sheet in vacuum. Of the band gaps, only the screened hybrid's and G₀W₀'s have that energy too, so a level just beyond another method's edge (a negative depth) can be inside a free sheet's gap. The screened hybrid's depths can be a few tenths of an eV too large, as its gap is mostly wider than G₀W₀'s and lacks spin–orbit coupling. A substrate or a dielectric would narrow the gap, and make donors and acceptors shallower. A carrier spreads over the cell if its mean weight on the outer half of the atoms is over 60% of that on all. A charge that is only such a carrier isn't counted, and a method that doesn't hold a charge has no value for its levels. A defect that is positive at mid-gap acts as a donor, and one that is negative as an acceptor, while a neutral one may still be a deep trap. There two charges are given where a level lies within 0.1 eV, and a neutral defect's spread carrier counts as given up. The screening length is 2π times the in-plane polarisability. One-electron levels are Kohn–Sham eigenvalues above that method's valence band, aligned by the far atoms with no charge correction. They're among the ten bands on either side of the last filled one, less those that spread over the cell. Without spin or spin–orbit coupling each holds two electrons. HSE06's solid reservoirs have r²SCAN+rVV10's cells, which are scaled to its own minimum unless they hold layers, chains or molecules. In a limit that is rich in one of the host's elements, the monolayer sets the other's, and no further compound is considered. A method in which the monolayer is unstable against its elements has no such limits. Heights count from the bent sheet, and nearest atoms are in Å from the defect's middle, with z along the normal. Moments are Hirshfeld's. A small v is a vacancy.", "notes": ["HSE06 suits metals poorly, so its formation energies that rest on metallic Rh are less sure, though the levels don't rest on that. In HSE06, r²SCAN+rVV10 and rev-vdW-DF2 that metal has a cohesion of about 4.4, 5.8 and 6.1 eV an atom.", "At the charge +2, HSE06 didn't hold a further hole at the defect.", "At the charge -2, r²SCAN+rVV10 didn't hold a further electron at the defect."], "host_values": {"lattice_constants_Å": {"HSE06": [3.159], "r²SCAN+rVV10": [3.17], "rev-vdW-DF2": [3.173]}, "bonds_in_HSE06_Å": {"W–S": [2.4]}, "band_gap_eV": {"HSE06": 2.36, "screened hybrid": 2.93, "r²SCAN+rVV10": 1.97, "rev-vdW-DF2": 1.86, "r²SCAN+rVV10 with spin–orbit coupling": 1.71, "G₀W₀ from r²SCAN, on HSE06's structure": 2.7}, "valence_band_from_the_vacuum_eV": {"HSE06": -6.11, "screened hybrid": -6.43, "r²SCAN+rVV10": -5.95, "rev-vdW-DF2": -5.93, "r²SCAN+rVV10 with spin–orbit coupling": -5.72}, "static_screening_length_in_r²SCAN+rVV10_Å": 37.7, "formation_energy_eV_per_formula_unit": {"HSE06": -2.74, "r²SCAN+rVV10": -2.55, "rev-vdW-DF2": -2.49}}, "formation_energy_when_neutral_eV": {"from fcc Rh": {"HSE06": 2.5, "r²SCAN+rVV10": 3.11, "rev-vdW-DF2": 3.11}}, "energy_released_as_the_free_neutral_atom_joins_the_sheet_eV": {"HSE06": 1.85, "r²SCAN+rVV10": 2.68, "rev-vdW-DF2": 3.0}, "charge_with_the_Fermi_level_at_mid_gap": {"HSE06": "0", "screened hybrid": "0", "r²SCAN+rVV10": "0", "rev-vdW-DF2": "0"}, "charges_stable_within_the_gap": {"HSE06": [1, 0, -1], "screened hybrid": [1, 0, -1]}, "charge_transition_levels": [{"transition": "(+1/0)", "from_the_vacuum_eV": {"HSE06": -5.45, "screened hybrid": -5.59, "r²SCAN+rVV10": -5.69, "rev-vdW-DF2": -5.93, "r²SCAN+rVV10 with spin–orbit coupling": -5.68}, "above_the_valence_band_eV": {"HSE06": 0.66, "screened hybrid": 0.84, "r²SCAN+rVV10": 0.27, "rev-vdW-DF2": 0.0, "r²SCAN+rVV10 with spin–orbit coupling": 0.05}, "below_the_conduction_band_eV": {"HSE06": 1.7, "screened hybrid": 2.09, "r²SCAN+rVV10": 1.71, "rev-vdW-DF2": 1.86, "r²SCAN+rVV10 with spin–orbit coupling": 1.66}}, {"transition": "(0/-1)", "from_the_vacuum_eV": {"HSE06": -4.37, "screened hybrid": -4.54, "r²SCAN+rVV10": -4.63, "rev-vdW-DF2": -4.83, "r²SCAN+rVV10 with spin–orbit coupling": -4.62}, "above_the_valence_band_eV": {"HSE06": 1.74, "screened hybrid": 1.89, "r²SCAN+rVV10": 1.32, "rev-vdW-DF2": 1.1, "r²SCAN+rVV10 with spin–orbit coupling": 1.1}, "below_the_conduction_band_eV": {"HSE06": 0.62, "screened hybrid": 1.04, "r²SCAN+rVV10": 0.65, "rev-vdW-DF2": 0.76, "r²SCAN+rVV10 with spin–orbit coupling": 0.61}}], "agreement_of_the_methods": "HSE06, r²SCAN+rVV10 and rev-vdW-DF2 agree on the sign of the formation energy from the elements, and span 0.61 eV, or 20% of the largest. HSE06, screened hybrid, r²SCAN+rVV10 and rev-vdW-DF2 agree on its charge at mid-gap. From the vacuum, the 4 functionals' (+1/0) levels span 0.48 eV, or 20% of HSE06's gap. From the vacuum, the 4 functionals' (0/-1) levels span 0.46 eV, or 19% of HSE06's gap.", "states": [{"charge": 1, "method": "HSE06", "net_spin_μB": 2, "structure": "One Rh lies 1.55 Å beyond the sheet's outer plane of atoms, in line with a site of W along the normal, with 3 S at 2.41 Å and 1 W at 3.12 Å.", "largest_moments_μB": ["Rh 1.61", "S 0.05", "S 0.05", "S 0.05"], "Bader_charges_e": ["Rh +0.52"], "one_electron_levels_in_the_gap_eV": {"HSE06": ["2.18: up, empty, 38% on W, 34% on S, 28% on Rh", "1.60 (×2): down, empty, 57% on Rh, 22% on S, 21% on W"], "r²SCAN+rVV10 with spin–orbit coupling": ["0.52 (×2): empty", "1.55: empty"]}, "charge_correction_eV": 0.91, "nearest_atoms": ["Rh 0.00 0.00 3.12", "S 0.00 1.85 1.57", "S 1.61 -0.93 1.57", "S -1.61 -0.93 1.57", "W 0.00 0.00 -0.01"]}, {"charge": 0, "method": "HSE06", "net_spin_μB": 1, "structure": "One Rh lies 1.24 Å beyond the sheet's outer plane of atoms, in line with a site of W along the normal, with 3 S at 2.27 (×2) and 2.30 Å and 1 W at 2.76 Å.", "largest_moments_μB": ["Rh 0.79", "W 0.06"], "Bader_charges_e": ["Rh +0.20"], "one_electron_levels_in_the_gap_eV": {"HSE06": ["0.24 (×2): up, filled, 36% on Rh, 34% on W, 31% on S", "0.39: down, filled, 34% on S, 33% on Rh, 33% on W", "0.54: down, filled, 49% on Rh, 25% on S, 25% on W", "1.83: down, empty, 43% on Rh, 30% on W, 27% on S"], "r²SCAN+rVV10 with spin–orbit coupling": ["0.09: filled", "0.13: filled", "0.22: filled", "0.39: filled", "0.76: empty"]}, "nearest_atoms": ["Rh 0.00 0.00 2.85", "S 1.70 -0.89 1.65", "S -1.70 -0.89 1.65", "S -0.01 1.96 1.65", "W 0.00 0.04 0.10"]}, {"charge": -1, "method": "HSE06", "net_spin_μB": 0, "structure": "One Rh lies 1.13 Å beyond the sheet's outer plane of atoms, in line with a site of W along the normal, with 3 S at 2.21 Å and 1 W at 2.66 Å.", "Bader_charges_e": ["Rh -0.01"], "one_electron_levels_in_the_gap_eV": {"HSE06": ["0.70: filled, 36% on S, 33% on Rh, 32% on W", "0.85 (×2): filled, 46% on Rh, 28% on W, 26% on S"], "r²SCAN+rVV10 with spin–orbit coupling": ["0.09 (×2): filled", "0.49 (×2): filled", "0.64 (×4): filled"]}, "charge_correction_eV": 0.78, "nearest_atoms": ["Rh 0.00 0.00 2.73", "S 0.00 1.93 1.66", "S 1.67 -0.97 1.66", "S -1.67 -0.97 1.66", "W 0.00 0.00 0.07"]}], "lowest_neutral_shapes_of_the_search": [{"method": "r²SCAN+rVV10, roughly, in the small cell", "above_the_lowest_eV": 0.0, "net_spin_μB": 1, "structure": "One Rh lies 1.20 Å beyond the sheet's outer plane of atoms, in line with a site of W along the normal, with 3 S at 2.25 (×2) and 2.27 Å and 1 W at 2.74 Å."}, {"method": "r²SCAN+rVV10, roughly, in the small cell", "above_the_lowest_eV": 0.73, "net_spin_μB": 1, "structure": "One Rh lies 1.53 Å beyond the sheet's outer plane of atoms, in a hollow, with 3 S at 2.33, 2.35 and 2.38 Å and 3 W at 3.57, 3.59 and 3.64 Å."}, {"method": "r²SCAN+rVV10, roughly, in the small cell", "above_the_lowest_eV": 1.03, "net_spin_μB": 1, "structure": "One Rh lies 2.11 Å beyond the sheet's outer plane of atoms, in line with a site of S along the normal, with 1 S at 2.12 Å."}], "run_times": ["r²SCAN+rVV10 single point in our DFT code (48 atoms): 13 s on 4 vCPUs (AMD EPYC).", "r²SCAN+rVV10 rough relaxations of the search, up to eight in turn, in our DFT code, 16 runs (49 atoms): 66 to 3,228 s each on 4 vCPUs (AMD EPYC 9755).", "relaxations with a learned potential, and not DFT (49 atoms): 5 s on one shared H100.", "r²SCAN+rVV10 single point in our DFT code, 5 runs (108 to 109 atoms): 21 to 122 s each on 16 vCPUs (AMD EPYC, AMD EPYC 9755, Intel Xeon 6975P-C).", "r²SCAN+rVV10 relaxation in our DFT code, 7 runs (109 atoms): 82 to 211 s each on 16 vCPUs (AMD EPYC 9755, Intel Xeon 6975P-C).", "HSE06 single point in our DFT code (108 atoms): 15 s on one H200.", "HSE06 relaxation in our DFT code, 6 runs (109 atoms): 11 to 23 s each on one H100.", "HSE06 search for a lower electronic state in our DFT code, 3 runs (109 atoms): 32 to 49 s each on one H100.", "r²SCAN+rVV10 search for a lower electronic state in our DFT code, 3 runs (109 atoms): 221 to 411 s each on 16 vCPUs (AMD EPYC 9755, Intel Xeon 6975P-C).", "screened hybrid single point in our DFT code (108 atoms): 20 s on one H200.", "screened hybrid single point with a search for a lower electronic state in our DFT code, 3 runs (109 atoms): 41 to 93 s each on one H100.", "rev-vdW-DF2 single point in our DFT code (108 atoms): 19 s on 16 vCPUs (AMD EPYC).", "rev-vdW-DF2 relaxation with a search for a lower electronic state in our DFT code, 3 runs (109 atoms): 70 to 533 s each on 16 vCPUs (AMD EPYC 9755, Intel Xeon Platinum 8488C).", "r²SCAN+rVV10 spin–orbit single point in our DFT code (108 atoms): 9 s on one H200.", "r²SCAN+rVV10 spin–orbit single point with a search for a lower electronic state in our DFT code, 3 runs (109 atoms): 21 to 30 s each on one H100."]}